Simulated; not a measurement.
{"formula": "CsBaVS4", "space_group": "P2_1/m", "property": "relaxed structure and formation energy", "method": {"name": "r²SCAN+rVV10", "program": "dft"}, "notes": ["A learned potential took the relaxation's first steps, and DFT finished it. No distortion of lower symmetry was looked for, except any that an order of spins or orbitals brings, so the crystal may be unstable against one.", "The hull is built from a list of measured and predicted phases of these elements, in the same method. Most of those were relaxed by a learned potential and then loosely by DFT, which in a few left the potential's cell as it was.", "In our tests the cohesive energies of 22 transition metals missed by 0.4 eV per atom on average, and a compound carries its elements' errors in proportion.", "A label such as S1 counts that element's sites, in the structure's order.", "The formation energy is relative to bcc Cs, bcc Ba, bcc V and orthorhombic S₈.", "The gap in r²SCAN+rVV10 is typically 20 to 30% too narrow, by our tests."], "values": {"formation_energy_eV_per_atom": -1.658, "energy_above_hull_meV_per_atom": 10, "cohesive_energy_eV_per_atom": 4.55, "band_gap_eV": 1.76, "gap_is_direct": false, "least_direct_gap_eV": 1.88, "density_g_per_cm3": 3.62, "volume_Å3_per_atom": 29.47, "magnetic_order": "none", "dimensions_of_bonding": 3, "is_polar": false, "nearest_neighbours_Å": {"V–S": 2.13, "Ba–S": 3.14, "Cs–S": 3.51}, "neighbours": {"Cs": "10 S at 3.51 to 4.13 Å and 1 V at 4.09 Å [1 more S at 4.64 Å]", "Ba": "9 S at 3.14 to 3.50 Å", "V": "4 S (3 at 2.13 and 1 at 2.18 Å) [VS₄ tetrahedron]", "S1": "1 V at 2.18 Å, 4 Ba (1 at 3.16, 1 at 3.47 and 2 at 3.50 Å) and 1 Cs at 3.59 Å", "S2": "1 V at 2.13 Å, 1 Ba at 3.14 Å and 3 Cs (2 at 3.51 and 1 at 3.64 Å)", "S3": "1 V at 2.13 Å, 2 Ba at 3.21 and 3.39 Å and 3 Cs (1 at 3.61, 1 at 3.75 and 1 at 4.13 Å)"}, "shortest_distances_of_other_pairs_Å": {"Ba–V": 3.55}, "lowest_mixture_of_other_formulas": [{"formula": "Cs4BaV2S8", "space_group": "Ibam", "share_of_atoms": 0.536, "formation_energy_eV_per_atom": -1.563, "structure_is_by_analogy": true}, {"formula": "Ba3V2S8", "space_group": "R-3m", "share_of_atoms": 0.464, "formation_energy_eV_per_atom": -1.718, "structure_is_from": "OQMD"}], "energy_above_that_mixture_meV_per_atom": -23}, "structure": {"cell": {"a": 6.56, "b": 6.841, "c": 9.801, "beta": 110.28}, "sites": [["Cs", "2e", 0.152, 0.25, 0.4078], ["Ba", "2e", 0.2818, 0.25, 0.9752], ["V", "2e", 0.6644, 0.25, 0.7927], ["S", "2e", 0.8325, 0.25, 0.0272], ["S", "2e", 0.8886, 0.25, 0.6797], ["S", "4f", 0.5409, 0.4991, 0.2603]], "relaxed_in": "r²SCAN+rVV10", "before_relaxation": {"source": "a calculated one from the Alexandria database", "space_group": "P2_1/m", "cell": {"a": 7.101, "b": 6.902, "c": 9.754, "beta": 106.99}, "sites": [["Cs", "2e", 0.2136, 0.25, 0.4323], ["Ba", "2e", 0.2641, 0.25, 0.9573], ["V", "2e", 0.6955, 0.25, 0.8121], ["S", "2e", 0.8575, 0.25, 0.0378], ["S", "2e", 0.8921, 0.25, 0.6802], ["S", "4f", 0.4965, 0.501, 0.2327]]}}, "notes_on_the_results": {"notes": ["Through its 9 S, Ba shares faces with 2 Ba and 1 V, edges with 2 Ba and 3 V, and corners with 4 Ba. Through its 4 S, V shares a face with 1 Ba, and edges with 3 Ba. That count leaves out Cs.", "The crystal lies 10 meV per atom above another structure of this formula, one from the Materials Project in space group Pnma. That structure has a formation energy of −1.668 eV per atom and 28.9 Å³ per atom, and is listed with 28 atoms in its primitive cell. On its own mesh of k-points, that structure's gap is 1.7 eV in r²SCAN+rVV10. The Materials Project or the COD lists a sample in that space group.", "No moments survive from a start with parallel spins.", "The band gap is indirect, from the zone-boundary point k = (0.5, 0, −0.5) to a point near k = (0.11, 0, −0.21). The least direct gap lies at a point near k = (0.36, 0, −0.24). Here k is in the reciprocal axes of the conventional cell."], "on_the_method": {"known_error": "On compounds with a large volume per atom in our tests, it missed measured formation enthalpies by 0.06 eV per atom and volumes by 1.7% on average. Its competing phases and elements may have used any of our builds. Put on one zero, their energies agreed within 0.13 meV per atom in nine of ten, but about one magnetic run in fifty ended in another state."}}, "run_times": {"relaxation_and_ground_state": ["The learned potential PET-OMat, first guess at the structure, which DFT may not use (14 atoms): 9 s on 4 vCPUs (AMD EPYC).", "r²SCAN+rVV10 single point (14 atoms, 24 k-points, spin-polarised): 34 s on 4 vCPUs (Intel Xeon).", "r²SCAN+rVV10 single point (14 atoms, 96 k-points): 4 s on 16 vCPUs (AMD EPYC).", "r²SCAN+rVV10 relaxation, 2 runs (14 atoms, 24 k-points): 9 s (2 steps) and 16 s (7 steps) on 16 vCPUs (Intel Xeon).", "r²SCAN+rVV10 single point with band energies, 3 runs (14 atoms, 24 k-points): from 9 s (bands at 22 k-points) to 22 s (bands at 85 k-points) on 16 vCPUs (Intel Xeon), summing to 41 s.", "r²SCAN+rVV10 single point with band energies (14 atoms, 24 k-points, bands at 10 k-points): 16 s on 4 vCPUs (Intel Xeon).", "Together these used 23 vCPU-minutes."]}}